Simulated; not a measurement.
{"property": "XPS core-level shifts at a defect", "host": "bulk 2H-WSe₂", "formula": "WSe2", "space_group": "P6_3/mmc", "defect": "P on a site of Se next to an interstitial H", "symbol": "P_Se–H_i(0)", "charge": 0, "series": ["Core-level shifts of P in bulk 2H-WSe₂", "Core-level shifts of the host's atoms around a guest on a site of Se next to an interstitial H in bulk 2H-WSe₂"], "method": "Every value is calculated by DFT, and not measured, in the plane-wave PAW program VASP 6.6.1. The cell has 120 sites, on the measured lattice (Schutte et al., Journal of Solid State Chemistry, 1987, doi:10.1016/0022-4596(87)90057-0), with one mean-value k-point, a cutoff of 320 eV and the PAW files H, P_GW, Se_GW and W_sv. The start is the lowest state of this charge in an earlier search of many sites, shapes and spins, in r²SCAN and HSE06. Its relaxation is in the meta-GGA r²SCAN, as a closed shell. That state's bonds, charges and core levels are used to choose at most three atoms, within 5.5 Å of the defect. On that structure, r²SCAN, the screened hybrid HSE06 and the GGA PBEsol give each one's binding energy as the difference of two total energies (ΔSCF), without and with a whole core hole. Its electron leaves the cell, the valence electrons relax, and the atoms and the other core electrons are held. The hole has no spin, and there is no spin–orbit coupling. Such an energy holds a constant of the PAW file, so only its shift is given, from a reference in the same supercell. Our own code aligns each cell with the perfect one by its far atoms' core levels, and takes out the potential of a charged defect's images, as Kumagai and Oba's point charges (Phys. Rev. B 89, 195205) in the crystal's calculated static permittivity. Bader charges are from critic2, with the smooth valence density summed in the whole density's basins, so they can differ from all-electron ones. The warm-ups start from neutral atoms' density, which in a charged cell draws a harmless warning from VASP's mixer (BRMIX).", "definitions": "A positive shift is to a higher binding energy. It's that between two peaks of one sample, with one Fermi level, in the limit of few defects. A defect that moves the Fermi level also moves all the peaks together, which isn't counted. A charged defect's own potential is counted, with no screening by free carriers or by a nearby defect of the other sign. The initial-state part is from the Kohn–Sham core level in the ground state, and the screening part is the rest, which is negative where the electrons screen the hole better than at the reference. The final state is the one that an SCF with a closed shell reached, and there are no satellites, widths or intensities. Few atoms lie beside a dilute defect, so a shift doesn't show that its peak could be seen. A small v is a vacancy.", "lab_check": "This method missed its lab check, whose mark was a mean miss of 25%. On 36 shifts of a host's atom with one or two known bonds changed, r²SCAN's mean miss was 0.63 eV, or 56% of the measured shifts' mean size (59% in HSE06 and 52% in PBEsol). Of the 34 that were measured at 0.3 eV or more, it gave 33 the right sign and 1 almost no shift, but it gave the smaller shift of Si–H in silicon the wrong sign. All are lines of O, C, Si, Ge or As, so no metal's line was checked, and none was measured at a lone defect in a bulk crystal. They are of the same bond at a surface, at an interface or in a film, where its strain, screening and charge differ. Our shift was too large in 13 of the 14 where our defect was charged (mostly O–H), and too small in 15 of the 22 where it was neutral. On 6 shifts between two forms of a guest, mostly in heavily doped or implanted samples, r²SCAN's mean miss was 2.55 eV (89%), with every sign right. Most of that miss is from two shifts in SiO₂ between forms of opposite charge, which it made about 2.5 times too large.", "known_error": "In our tests in r²SCAN, a cell about twice as large moved 35 shifts at 16 charged defects by a mean 0.02 eV (1.5% of their mean size) and at most 0.08, and 12 shifts at 6 neutral ones by a mean 0.04 eV (6%) and at most 0.15, at a deep defect in silicon. A cutoff of 600 eV with harder PAW files for the light elements moved 20 shifts by a mean 0.01 eV (0.7%). Like atoms' core levels in the perfect cells differ by up to 0.04 eV, and mostly by under 0.01, so a shift of under 0.1 eV means little. Searching 61 defects again, with three times the random moves, found a lower state at 7 of their 183 stable charges (4%).", "notes": ["H has no core level.", "In our tests on a few gas molecules, the frozen core of this PAW file for P made P 2p shifts about 8% larger than all-electron ΔSCF's in PySCF."], "lines": [{"line": "P 2p", "atom": "P1", "which": "the defect's own P", "neighbours_in_r²SCAN": "1 H at 1.41 Å, 3 W at 2.38 Å and 1 Se at 3.05 Å", "Bader_charge_in_r²SCAN_e": 0.02, "against": "the line of P_Se(-1) in the same crystal", "shift_eV": {"r²SCAN": 1.75, "HSE06": 1.76, "PBEsol": 1.59}, "agreement_between_methods": "The three methods agree on the sign. They span 0.17 eV, or 10% of their mean size.", "parts_in_r²SCAN_eV": {"initial_state": 1.49, "screening": 0.26}, "alignment_and_images_included_in_r²SCAN_eV": 0.26, "reference_sites_in_r²SCAN": [{"neighbours": "3 W at 2.44 Å", "Bader_charge_e": -0.58}]}, {"line": "W 4f", "atom": "W5", "which": "the W whose bonds the defect changes most, or one of several such, which is on or near a site of its own, 2.4 Å from the nearest part of the defect", "neighbours_in_r²SCAN": "1 P at 2.38 Å and 5 Se at 2.52 to 2.54 Å", "Bader_charge_in_r²SCAN_e": 1.06, "against": "the line of W in the perfect crystal", "shift_eV": {"r²SCAN": -0.14, "HSE06": -0.15, "PBEsol": -0.13}, "agreement_between_methods": "The three methods agree on the sign. They span 0.02 eV, or 14% of their mean size.", "parts_in_r²SCAN_eV": {"initial_state": -0.17, "screening": 0.03}, "alignment_and_images_included_in_r²SCAN_eV": 0.0, "reference_sites_in_r²SCAN": [{"neighbours": "6 Se at 2.52 Å", "Bader_charge_e": 1.08}]}, {"line": "Se 3d", "atom": "Se18", "which": "of the Se at and around the defect, the one with the largest initial-state shift, which is on or near a site of its own, 4.5 Å from the nearest part of the defect", "neighbours_in_r²SCAN": "3 W at 2.52 to 2.53 Å", "Bader_charge_in_r²SCAN_e": -0.55, "against": "the line of Se in the perfect crystal", "shift_eV": {"r²SCAN": -0.04, "HSE06": -0.04, "PBEsol": -0.04}, "agreement_between_methods": "The three methods agree that it's within 0.1 eV of zero. They span 0.00 eV.", "parts_in_r²SCAN_eV": {"initial_state": -0.04, "screening": 0.0}, "alignment_and_images_included_in_r²SCAN_eV": 0.0, "reference_sites_in_r²SCAN": [{"neighbours": "3 W at 2.52 Å", "Bader_charge_e": -0.54}]}], "structure_in_r²SCAN": {"shape": "One P lies 0.30 Å from a 3-fold site of Se, with 1 H at 1.41 Å, 3 W at 2.38 Å and 1 Se at 3.05 Å. One H lies between the sites, with 1 P at 1.41 Å and 3 Se at 2.79 Å. Those two atoms are 1.41 Å apart.", "largest_force_eV_per_Å": 0.01, "triplet_above_the_closed_shell_at_this_structure_and_k_point_eV": 1.36, "nearest_and_most_shifted_atoms": {"columns": "atom, x, y and z (Å from the defect's middle), Bader charge (e), and initial-state shift (eV; P 2p, Se 3d and W 4f) from its own site in the perfect crystal, or for one of the defect's own atoms from its reference", "rows": ["P1 -0.001 0.000 -0.704 +0.02 +1.49", "H2 0.001 0.001 0.704 -0.43 –", "W3 -0.001 -1.931 -2.097 +1.06 -0.17", "W4 -1.673 0.965 -2.097 +1.06 -0.17", "W5 1.671 0.965 -2.098 +1.06 -0.17", "Se6 -1.639 0.948 2.749 -0.55 +0.03", "Se7 0.005 -1.899 2.749 -0.55 +0.03", "Se8 1.648 0.948 2.750 -0.55 +0.03", "Se9 -0.001 -0.001 -3.751 -0.53 +0.01", "Se10 -3.269 -0.004 -0.405 -0.54 +0.00", "Se11 1.637 -2.829 -0.405 -0.54 +0.00", "Se12 3.268 -0.003 -0.405 -0.54 +0.00", "Se13 -1.632 2.833 -0.405 -0.54 +0.00", "Se14 -1.639 -2.830 -0.405 -0.54 +0.00", "Se15 1.631 2.833 -0.405 -0.54 +0.00", "W16 0.004 -0.001 4.417 +1.08 +0.02", "Se17 1.659 -2.855 -3.757 -0.55 -0.04", "Se18 3.301 -0.011 -3.757 -0.55 -0.04", "Se19 -1.643 2.865 -3.758 -0.55 -0.04", "Se20 1.641 2.865 -3.758 -0.55 -0.04", "Se21 -1.662 -2.856 -3.757 -0.55 -0.04"]}, "references": {"P_Se(-1)": "One P lies on a 3-fold site of Se, with 3 W at 2.44 Å."}, "primitive_cell_Å": ["3.2820 0.0000 0.0000", "-1.6410 2.8423 0.0000", "0.0000 0.0000 12.9600"], "supercell_matrix": [[0, -4, 0], [1, 0, 1], [-5, -3, 0]], "nearest_image_Å": 13.1}, "run_times": ["r²SCAN relaxation in VASP, with core levels and a triplet's single point, 2 runs (120 to 121 atoms): 562 to 807 s each on 16 vCPUs (AMD EPYC).", "r²SCAN relaxation of the perfect cell in VASP, with core levels (120 atoms): 341 s on 16 vCPUs (AMD EPYC).", "r²SCAN single point in VASP, and its Bader charges in critic2, 3 runs (120 to 121 atoms): 173 to 212 s each on 16 vCPUs (AMD EPYC, Intel Xeon).", "r²SCAN single points without a core hole and with each, in VASP, from a semilocal warm-up, 4 runs (120 to 121 atoms): 286 to 570 s each on 16 vCPUs (AMD EPYC, Intel Xeon).", "HSE06 single point without a core hole, in VASP, from a semilocal warm-up, 3 runs (120 to 121 atoms): 956 to 1,250 s each on 16 vCPUs (AMD EPYC, Intel Xeon).", "HSE06 single point with a core hole, in VASP, from a semilocal warm-up, 6 runs (120 to 121 atoms): 855 to 1,296 s each on 16 vCPUs (AMD EPYC, Intel Xeon).", "PBEsol single points without a core hole and with each, in VASP, from a semilocal warm-up, 4 runs (120 to 121 atoms): 114 to 462 s each on 16 vCPUs (AMD EPYC, Intel Xeon).", "PBEsol single point without a core hole, in VASP, from a semilocal warm-up (120 atoms): 109 s on 16 vCPUs (AMD EPYC)."]}